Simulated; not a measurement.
{"material": "amorphous SiO₂/largely crystalline HfO₂ with an oxide layer of 75% Al and 25% Hg", "family": "dipole layers between amorphous silica and largely crystalline hafnia", "design": {"dopant": "Al", "codopant": "Hg", "share": 25}, "added_cations_1e14_per_cm2": {"Al": 5.44, "Hg": 1.81}, "method": "Learned potentials made this structure. NEP89 quenched the two films, and PET-MAD relaxed them, and then, with every mass set to 25 u, melted the middle of the stack at 5000 K, held it at 3200 K for 4.5 ps, cooled it to 1400 K in 9 ps and then to 100 K, and relaxed it. r²SCAN at 500 eV (PAW, Γ point, dipole correction) then relaxed it for up to 12 steps, towards 0.12 eV/Å. Atoms tagged 0 stayed where the potentials put them, and those tagged 2 moved as one body. The undoped stacks' and crystalline oxides' values were calculated beforehand in the DFT code, with the same PAW files. A threshold shift is the vacuum step of a blank, which is the same stack with a layer of HfO₂, less this stack's.", "check_against_measurements": "This method missed its check: for six elements, differences between mean shifts were 0.32 V off, where 0.25 was allowed and predicting no change gives 0.44. That supports a large change's direction, and not its size. The other quantities are unchecked. Measured with Al alone, in other stacks: +40 mV for each 10¹⁴/cm² (Suarez-Segovia et al., IEEE Electron Device Letters), and +0.12 V for 0.56 nm of its oxide (Zheng et al., IEEE Transactions on Electron Devices, 2022). No measured shift was compared for Hg.", "limits": "There is no silicon channel, gate metal or fixed charge, and the layer was put at the interface by hand. The potentials have no explicit long-range electrostatics. PET-MAD's energies favour large dipoles more than r²SCAN's do, so it probably exaggerates differences between layers. The slab's free faces can set its gap. The melt's height is fixed by an assumed volume for each oxide, which the added thickness mostly repeats.", "note": "This is one small glass. Its step scatters from glass to glass by 0.6 to 1.2 V, depending on the layer, so only the mean of many is a prediction. A state's shares are as the DFT code divides it among the atoms, and another division would give other shares.", "zero_of_the_shifts": "The blank only adds HfO₂ to HfO₂, which should shift nothing, yet its vacuum step lies 0.26 ± 0.05 V from that of the stack with no layer, for an unknown cause. So the zero of these shifts is unsure by about that much, and those from the blank were mostly more negative than the measured ones.", "threshold_shift_of_all_cells_V": {"mean": -0.363, "standard_error": 0.088, "cells": 101, "mean_from_the_stack_with_no_layer": -0.082}, "r2SCAN": {"vacuum_step_hafnia_less_silica_eV": -1.016, "slab_gap_eV": 2.627, "highest_filled_state_shares": {"O": 0.95, "Si": 0.0, "Hf": 0.04, "Al": 0.0, "Hg": 0.0}, "lowest_empty_state_shares": {"O": 0.45, "Si": 0.02, "Hf": 0.02, "Al": 0.02, "Hg": 0.49}, "threshold_shift_V": 0.22, "largest_force_left_eV_per_angstrom": 1.203, "dopants": {"Al": {"effective_coordination_number": 4.21, "oxygen_bond_angstrom": 1.798, "share_of_its_oxygens_on_Si": 0.27, "share_of_its_oxygens_on_Hf": 0.73}, "Hg": {"effective_coordination_number": 2.11, "oxygen_bond_angstrom": 2.039, "share_of_its_oxygens_on_Si": 0.25, "share_of_its_oxygens_on_Hf": 0.5}}, "Si_O_Si_bridges": 44, "oxygens_on_one_Si": 8, "O_O_bonds": 0}, "structure_from_the_learned_potentials": {"cell_angstrom": [10.5, 10.5, 29.0], "elements": "O Si O O Si O O O Si O O O Si Si O O Si O O Si Si Si O O O O O O O Si Si O O Si O Si Si O Si O O O O O O O Si O O Si O Si O Si O Si O O O Si O O O Si O O Si Si O O O O O O Hf O O Hf O Hf O Hf O O Hf O O O O O O Hf O O Hf Hf O O Hf O Hf O O O O O O Hf Hf Hf O Hf O Hf Hf O Hf O O O O Hf O O O Hf Hf O O Hf O O O Hf O O Hf O O O Hf O O O O Al O O O O O Al Al O Hg O O Hg O Al Al O Al", "tags": "1110100111100111100000000110110111001101000010001111101001101001000010112221222212112121221121211111221121111122211211221122122112221211122212211111111111111111111", "positions_angstrom": [[10.275, 7.814, 12.572], [9.445, 9.204, 12.35], [5.952, 6.137, 9.339], [5.727, 4.44, 7.573], [5.872, 8.376, 11.193], [9.86, 3.636, 6.173], [4.069, 10.345, 7.911], [7.29, 7.863, 10.543], [9.554, 3.682, 13.201], [6.901, 3.868, 9.949], [10.49, 8.149, 19.429], [3.89, 1.062, 5.569], [5.192, 7.603, 6.357], [5.995, 1.052, 11.034], [0.961, 4.47, 9.991], [3.231, 5.77, 9.364], [1.609, 5.871, 9.497], [2.062, 2.992, 5.922], [9.553, 6.292, 6.331], [6.739, 4.906, 8.73], [4.602, 10.347, 6.366], [10.162, 10.208, 6.799], [0.714, 2.523, 8.109], [4.682, 3.587, 5.485], [3.867, 2.398, 7.828], [10.256, 10.421, 13.053], [2.442, 1.08, 12.788], [0.279, 1.008, 6.001], [8.915, 2.323, 9.401], [8.422, 8.602, 9.65], [3.622, 2.554, 6.208], [2.008, 9.048, 11.939], [4.889, 1.743, 11.994], [6.891, 8.227, 13.811], [6.201, 0.14, 6.534], [4.479, 6.776, 9.201], [1.35, 7.598, 12.11], [0.61, 1.87, 10.542], [4.22, 1.172, 8.853], [3.24, 0.966, 10.121], [7.399, 4.626, 5.597], [4.439, 8.884, 5.659], [8.222, 4.952, 8.044], [5.248, 6.187, 5.562], [5.693, 1.39, 9.459], [1.017, 6.368, 8.038], [5.783, 4.693, 5.98], [9.318, 7.638, 8.666], [1.279, 6.919, 10.649], [1.187, 3.315, 11.12], [5.9, 9.976, 11.196], [3.318, 1.69, 11.606], [1.936, 6.462, 16.018], [8.778, 4.847, 6.497], [5.712, 7.884, 12.722], [7.301, 9.563, 7.036], [8.658, 9.953, 6.258], [0.586, 3.614, 12.592], [3.654, 0.215, 15.287], [10.303, 7.266, 7.422], [7.421, 1.673, 11.398], [10.142, 0.188, 8.353], [4.367, 7.405, 7.727], [8.05, 2.962, 10.636], [7.586, 9.566, 8.639], [0.325, 8.695, 6.768], [10.347, 1.604, 9.12], [0.586, 2.57, 6.494], [8.756, 3.878, 11.76], [6.732, 8.081, 6.634], [9.318, 9.428, 10.717], [4.562, 7.905, 10.351], [8.838, 9.429, 21.501], [5.339, 6.706, 21.7], [1.839, 8.18, 23.086], [8.795, 2.693, 18.006], [3.58, 1.785, 23.51], [0.085, 0.344, 21.98], [5.332, 4.177, 21.503], [0.085, 5.593, 21.987], [7.538, 6.861, 14.298], [5.341, 8.18, 23.09], [5.187, 5.33, 17.73], [1.73, 2.346, 17.884], [7.086, 0.342, 21.987], [1.533, 9.149, 14.674], [7.084, 1.782, 23.515], [7.636, 8.477, 19.168], [0.089, 9.476, 23.453], [1.836, 6.706, 21.698], [7.362, 4.275, 16.123], [6.602, 6.954, 18.537], [1.835, 1.456, 21.694], [0.094, 5.462, 19.892], [8.833, 2.929, 23.091], [1.799, 9.391, 19.398], [1.948, 5.114, 18.007], [6.253, 9.162, 15.016], [9.095, 4.2, 19.349], [5.565, 10.173, 17.357], [1.833, 2.928, 23.087], [7.092, 9.476, 23.463], [7.331, 7.442, 16.791], [9.253, 5.45, 17.734], [3.588, 7.036, 23.51], [1.323, 10.18, 17.652], [6.037, 2.596, 18.149], [5.218, 4.129, 19.341], [2.045, 3.656, 19.366], [3.58, 6.579, 17.519], [0.085, 1.781, 23.511], [3.586, 5.593, 21.985], [8.838, 6.706, 21.699], [7.513, 9.568, 16.843], [0.454, 6.608, 18.143], [8.835, 1.459, 21.698], [0.179, 9.499, 16.134], [9.139, 10.134, 17.912], [3.591, 9.478, 23.461], [0.09, 7.034, 23.514], [3.888, 2.634, 19.487], [0.01, 1.436, 18.126], [5.344, 9.427, 21.505], [5.336, 1.455, 21.701], [3.615, 5.25, 19.886], [8.84, 8.18, 23.088], [7.086, 5.592, 21.988], [7.1, 5.209, 19.751], [4.872, 7.765, 18.5], [3.586, 0.342, 21.984], [7.076, 4.224, 23.464], [1.842, 9.427, 21.5], [3.512, 10.489, 19.803], [5.333, 2.93, 23.089], [6.886, 0.504, 19.89], [0.071, 0.15, 19.893], [5.226, 0.844, 19.0], [8.827, 4.179, 21.506], [7.09, 7.032, 23.515], [1.833, 4.177, 21.504], [8.448, 5.819, 15.717], [0.078, 4.224, 23.46], [3.582, 4.227, 23.461], [2.251, 7.677, 18.532], [3.893, 7.944, 15.856], [8.952, 1.054, 14.992], [7.527, 1.209, 16.078], [2.177, 6.805, 13.264], [10.412, 1.125, 16.025], [9.562, 4.873, 14.31], [9.002, 2.351, 13.881], [2.459, 7.609, 14.791], [1.513, 10.179, 13.133], [0.115, 2.9, 19.695], [1.993, 4.412, 15.327], [7.953, 9.123, 12.956], [10.121, 7.634, 16.584], [2.873, 2.043, 15.339], [2.786, 3.2, 11.335], [4.712, 9.542, 15.857], [9.145, 9.313, 19.587], [8.847, 9.74, 15.295], [7.349, 2.728, 16.936]]}, "structure_after_r2SCAN": {"cell_angstrom": [10.5, 10.5, 29.0], "elements": "O Si O O Si O O O Si O O O Si Si O O Si O O Si Si Si O O O O O O O Si Si O O Si O Si Si O Si O O O O O O O Si O O Si O Si O Si O Si O O O Si O O O Si O O Si Si O O O O O O Hf O O Hf O Hf O Hf O O Hf O O O O O O Hf O O Hf Hf O O Hf O Hf O O O O O O Hf Hf Hf O Hf O Hf Hf O Hf O O O O Hf O O O Hf Hf O O Hf O O O Hf O O Hf O O O Hf O O O O Al O O O O O Al Al O Hg O O Hg O Al Al O Al", "tags": "1110100111100111100000000110110111001101000010001111101001101001000010112221222212112121221121211111221121111122211211221122122112221211122212211111111111111111111", "positions_angstrom": [[10.395, 7.855, 12.484], [9.505, 9.207, 12.306], [5.955, 6.137, 9.341], [5.727, 4.44, 7.573], [5.906, 8.358, 11.196], [9.86, 3.636, 6.173], [4.069, 10.345, 7.911], [7.324, 7.865, 10.539], [9.629, 3.573, 13.15], [6.928, 3.891, 9.981], [10.81, 7.999, 19.225], [3.89, 1.062, 5.569], [5.192, 7.603, 6.357], [6.024, 1.029, 11.019], [0.962, 4.556, 10.051], [3.25, 5.744, 9.373], [1.638, 5.914, 9.458], [2.062, 2.992, 5.922], [9.553, 6.292, 6.331], [6.739, 4.906, 8.73], [4.602, 10.347, 6.366], [10.162, 10.208, 6.799], [0.714, 2.523, 8.109], [4.682, 3.587, 5.485], [3.867, 2.398, 7.828], [10.246, 10.448, 13.12], [2.471, 1.192, 12.833], [0.279, 1.008, 6.001], [8.915, 2.31, 9.368], [8.441, 8.616, 9.634], [3.622, 2.554, 6.208], [1.943, 9.281, 11.78], [4.941, 1.768, 11.97], [7.061, 8.094, 13.749], [6.201, 0.14, 6.534], [4.479, 6.776, 9.201], [1.426, 7.773, 11.89], [0.62, 1.9, 10.543], [4.22, 1.172, 8.853], [3.249, 0.982, 10.14], [7.399, 4.626, 5.597], [4.439, 8.884, 5.659], [8.222, 4.952, 8.044], [5.248, 6.187, 5.562], [5.71, 1.356, 9.448], [1.017, 6.368, 8.038], [5.783, 4.693, 5.98], [9.318, 7.638, 8.666], [1.301, 7.123, 10.44], [1.278, 3.316, 11.024], [5.915, 9.959, 11.235], [3.373, 1.705, 11.619], [2.971, 5.888, 15.229], [8.778, 4.847, 6.497], [5.794, 7.826, 12.731], [7.301, 9.563, 7.036], [8.658, 9.953, 6.258], [0.757, 3.569, 12.598], [4.203, 0.382, 15.107], [10.303, 7.266, 7.422], [7.458, 1.649, 11.377], [10.142, 0.188, 8.353], [4.367, 7.405, 7.727], [8.066, 2.935, 10.603], [7.586, 9.566, 8.639], [0.325, 8.695, 6.768], [10.347, 1.604, 9.12], [0.586, 2.57, 6.494], [8.908, 3.787, 11.702], [6.732, 8.081, 6.634], [9.352, 9.469, 10.689], [4.579, 7.872, 10.392], [9.184, 9.235, 21.257], [5.684, 6.512, 21.456], [2.185, 7.987, 22.842], [9.078, 2.498, 17.772], [3.926, 1.591, 23.266], [0.431, 0.15, 21.736], [5.677, 3.983, 21.259], [0.431, 5.399, 21.743], [7.75, 6.716, 14.14], [5.686, 7.986, 22.846], [5.516, 5.183, 17.504], [1.859, 2.517, 17.368], [7.432, 0.148, 21.743], [1.82, 9.059, 14.509], [7.43, 1.588, 23.271], [7.947, 8.362, 18.899], [0.434, 9.282, 23.209], [2.182, 6.512, 21.454], [7.686, 4.085, 15.901], [6.878, 6.8, 18.391], [2.181, 1.263, 21.45], [0.487, 5.179, 19.658], [9.178, 2.735, 22.847], [2.145, 9.252, 19.152], [2.278, 5.142, 17.695], [6.501, 9.003, 14.983], [9.399, 3.976, 19.131], [5.819, 10.079, 17.241], [2.179, 2.734, 22.843], [7.437, 9.282, 23.219], [7.637, 7.259, 16.645], [9.476, 5.322, 17.617], [3.934, 6.842, 23.266], [1.699, 10.176, 17.446], [6.384, 2.439, 17.937], [5.521, 3.98, 19.082], [2.333, 3.664, 19.108], [3.891, 6.423, 17.182], [0.431, 1.587, 23.267], [3.932, 5.399, 21.741], [9.183, 6.513, 21.455], [7.786, 9.424, 16.748], [0.72, 6.442, 18.037], [9.181, 1.265, 21.454], [0.484, 9.226, 16.067], [9.524, 9.937, 17.707], [3.936, 9.284, 23.217], [0.435, 6.84, 23.27], [4.104, 2.533, 19.11], [0.277, 1.258, 17.849], [5.689, 9.233, 21.261], [5.682, 1.261, 21.457], [3.919, 5.108, 19.639], [9.185, 7.986, 22.844], [7.431, 5.398, 21.744], [7.414, 5.033, 19.526], [5.15, 7.594, 18.231], [3.931, 0.149, 21.74], [7.422, 4.03, 23.22], [2.188, 9.234, 21.256], [3.85, 10.337, 19.556], [5.678, 2.736, 22.845], [7.325, 0.346, 19.637], [0.41, -0.012, 19.649], [5.602, 0.729, 18.894], [9.173, 3.985, 21.262], [7.436, 6.838, 23.271], [2.179, 3.983, 21.26], [8.679, 5.71, 15.613], [0.424, 4.03, 23.216], [3.927, 4.034, 23.217], [2.484, 7.652, 18.0], [4.085, 7.989, 15.664], [9.291, 0.671, 14.64], [7.89, 0.949, 15.842], [2.374, 6.919, 12.887], [10.71, 0.85, 15.736], [9.783, 4.809, 14.154], [9.161, 2.25, 13.845], [2.861, 7.54, 14.46], [1.558, 10.273, 13.136], [0.487, 2.692, 19.379], [1.903, 4.566, 14.068], [8.03, 9.089, 12.901], [10.656, 7.218, 16.222], [3.021, 1.634, 15.974], [2.867, 3.231, 11.271], [4.988, 9.514, 15.714], [9.464, 9.169, 19.396], [9.156, 9.346, 15.247], [7.672, 2.502, 16.653]]}, "run_times": ["melt and quench of 2 cells with the learned potential PET-MAD, 64 runs (163 atoms): 2,232 to 5,127 s each on 4 vCPUs (AMD EPYC, Intel Xeon).", "r²SCAN relaxation, 123 runs (163 atoms): 96 to 1,731 s each on 16 vCPUs (AMD EPYC, Intel Xeon).", "HSE06 single point, 3 runs (163 atoms): 412 to 767 s each on 16 vCPUs (AMD EPYC, Intel Xeon)."]}